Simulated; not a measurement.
{"formula": "CaYAuTe2Se", "space_group": "Cmcm", "property": "band gap under pressure", "method": {"name": "r²SCAN+rVV10, from cells of slightly less and more volume with the shape and atoms relaxed, at 0 K", "program": "dft", "known_error": "In our tests of r²SCAN on nine mostly stiff crystals without moments, the gap's dE/d ln V was on average 1.0 eV from the measured one and its dE/dP 7 meV per GPa, though a soft crystal's error per GPa can be many times that."}, "notes": ["The slopes leave out spin–orbit coupling, which can change them.", "The remaining notes are on the crystal's structure and ground state.", "Without spin–orbit coupling, a narrow gap in r²SCAN+rVV10 of a compound of Sb, Te, Hg or Tl can be too wide as well as too narrow.", "With spin–orbit coupling a gap in r²SCAN+rVV10 is usually too narrow, so it needn't be nearer the real one than the gap without."], "values": {"gap_slope_with_pressure_meV_per_GPa": -29.9, "gap_slope_with_log_volume_eV": 1.56, "least_direct_gap_slope_with_log_volume_eV": 1.56, "hydrostatic_bulk_modulus_GPa": 52.2}, "structure": {"cell": {"a": 4.235, "b": 14.284, "c": 10.658}, "sites": [["Ca", "4c", 0, 0.2595, 0.25], ["Y", "4a", 0, 0, 0], ["Au", "4c", 0, 0.5234, 0.25], ["Te", "8f", 0, 0.3486, 0.5598], ["Se", "4c", 0, 0.9098, 0.25]], "relaxed_in": "r²SCAN+rVV10", "starting_structure": "a calculated one from the Open Quantum Materials Database"}, "ground_state": {"method": "r²SCAN+rVV10", "program": "dft", "energy_above_hull_meV_per_atom": 104, "band_gap_eV": 0.94, "band_gap_with_spin_orbit_eV": 0.8, "magnetic_order": "none"}, "notes_on_the_results": {"notes": ["With 2% less and more volume (steps of 0.02 in ln V), and the shape and atoms relaxed, the pressure changes by +1.09 and −1.00 GPa, which is a bulk modulus of 52.2 GPa. Each 1% of volume changes a by 0.32%, b by 0.31% and c by 0.36%.", "The r²SCAN+rVV10 gap changes by −33 meV when squeezed and by +29 meV when stretched, so dE/d ln V is 1.56 eV and dE/dP is −29.9 meV per GPa.", "The gap stays direct, so the least direct gap has nearly the same slope."]}, "run_times": {"this_property": ["r²SCAN+rVV10 relaxation in a fixed cell, 6 runs (12 atoms, 144 k-points): from 12 s (1 step) to 29 s (6 steps) on 16 vCPUs, summing to 1.7 min.", "r²SCAN+rVV10 single point with band energies, 3 runs (12 atoms, bands at 54 k-points): from 9 s (80 k-points) to 14 s (96 k-points) on 16 vCPUs, summing to 34 s.", "Together these used 37 vCPU-minutes."]}}